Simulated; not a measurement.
{"guest": "Mg", "face": "hexagonal MoSi₂(10-11)", "about": "Mg in place of Mo, from the face inwards. That bears on whether it gathers at the face of a growing film of MoSi2, or is buried in it. The face was cut from the crystal with a = 4.61, c = 6.60 Å, with Si outermost.", "method": "Plane-wave PAW DFT in VASP 6.6.1, with its usual datasets at 450 eV. rev-vdW-DF2 made the structures, from the proposals of the learned potential PET-MAD. RPBE, BEEF-vdW and r²SCAN+rVV10 are single points on those, with all lengths scaled to each one's own lattice. The face is an ideal one, in a small cell with no other defect, and energies are electronic unless they say otherwise. The slab is Mo18Si40, 10.2 Å thick with its lowest 18 atoms held, in a cell of 0.71 nm² by 23.8 Å. Its k-mesh is 3×3 for structures and 4×4 shifted for energies, which are extrapolated from a Gaussian smearing of 0.2 eV, and have a dipole correction. The slab's runs have no spin, and each state was tested for a magnet from one start in rev-vdW-DF2. Against rev-vdW-DF2's, lengths are +0.5% in RPBE, +0.0% in BEEF-vdW, -0.5% in r²SCAN+rVV10. The guest is counted from solid Mg, and the atom that it replaces from solid Mo, which needn't be in equilibrium with this compound.", "search": "One Mo atom was replaced in each of 4 of its planes. At each site, PET-MAD relaxed 32 starts up to 1.5 Å off the site, and DFT the lowest one or two that stayed within 2.4 Å of it and left the other atoms on theirs. Any structure in which whole planes of the film had slid was set aside, even if lower, since these values are for the unfaulted film. The guest may be lower between the atoms, on top of the face, or where a neighbour has filled the site, none of which is sought here, and nor is any barrier.", "known_errors": ["Our check against measurements, mostly quoted ones, had only lone atoms in pure metals, with no halogen and only two on a lattice site. It added the interstitials' zero-point energies. For the deepest H's energy against the enthalpy of solution in the bulk, in 14 cases (H), rev-vdW-DF2 was off by a mean 0.11 eV (24% of their mean size), and by 21% in the changes between them, which met our mark. The first figure is 42% in RPBE, 52% in BEEF-vdW and 23% in r²SCAN+rVV10. For the face's state against the deepest, beside the enthalpy of segregation, in 15 cases (C, S, Si and H), rev-vdW-DF2 was off by a mean 0.29 eV (23% of their mean size), and by 56% in the changes between them, which missed our mark. The first figure is 25% in RPBE, 25% in BEEF-vdW and 30% in r²SCAN+rVV10. Those on a lattice site were off by 0.70 eV (50%) and 0.75 eV (79%), against measurements that we had marked beforehand as weak.", "In random samples, the differences between a case's states and tops moved by a mean 0.01 eV (1% of their mean size) and at most 0.10 eV, in 174 cases, with two more k-points each way in rev-vdW-DF2. Lone atoms' formation energies then moved by a mean 0.01 eV (1% of their mean size) and at most 0.14 eV, in 171 cases. The Bader charges' grid wasn't tested.", "Our DFT code, a second code with its own datasets, differed on the energies between states and tops by a mean 0.02 eV (1% of their mean size) and at most 0.14 eV, in 122 cases, and in r²SCAN+rVV10 by a mean 0.02 eV (1% of their mean size) and at most 0.15 eV, in 122 cases. It didn't repeat the formation energies.", "On lattice sites, a larger slab moved those differences in rev-vdW-DF2 by a mean 0.11 eV (13% of their mean size) and at most 0.53 eV, in 18 cases, and the formation energies by a mean 0.09 eV (5% of their mean size) and at most 0.59 eV, in 20 cases.", "Between the atoms, a larger slab moved those differences in rev-vdW-DF2 by a mean 0.08 eV (4% of their mean size) and at most 0.37 eV, in 9 cases, and the formation energies by a mean 0.05 eV (4% of their mean size) and at most 0.20 eV, in 9 cases.", "With three times the starts, on the same potential, 1 of 119 states and 1 of 15 tops were new or over 0.05 eV lower."], "sites": [{"site_under_the_outermost_atoms_Å": 1.2, "the_guest_lies": "beside or over the vacancy, rather than in it", "formation_energy_eV": {"rev-vdW-DF2": 1.13, "RPBE": 1.3, "BEEF-vdW": 1.35, "r²SCAN+rVV10": 1.37, "range": "0.24 eV, 19% of their mean size", "signs": "agree"}, "energy_over_that_at_4.6_Å_eV": {"rev-vdW-DF2": -1.43, "RPBE": -1.34, "BEEF-vdW": -1.4, "r²SCAN+rVV10": -1.45, "range": "0.11 eV, 8% of their mean size", "signs": "agree"}, "in_rev-vdW-DF2": {"move_off_the_site_Å": 1.12, "height_over_the_clean_face's_outermost_atoms_Å": -0.16, "nearest_neighbours_Å": {"Si": [2.67, 2.69, 2.81, 2.95, 3.01], "Mo": [3.17]}, "bader_charge_e": 1.42, "largest_move_of_a_film_atom_Å": 0.37, "it_and_its_neighbours_Å": "Mg 0.00 0.00 -0.16; Si -0.34 -2.63 0.12; Si 1.69 2.07 -0.50; Si -1.62 2.28 0.09; Si 0.99 -1.83 -2.25; Si -2.80 -0.52 -1.13; Mo 2.78 -0.09 -1.68"}}, {"site_under_the_outermost_atoms_Å": 1.7, "the_guest_lies": "beside or over the vacancy, rather than in it", "formation_energy_eV": {"rev-vdW-DF2": 1.28, "RPBE": 1.48, "BEEF-vdW": 1.57, "r²SCAN+rVV10": 1.53, "range": "0.29 eV, 20% of their mean size", "signs": "agree"}, "energy_over_that_at_4.6_Å_eV": {"rev-vdW-DF2": -1.28, "RPBE": -1.17, "BEEF-vdW": -1.17, "r²SCAN+rVV10": -1.3, "range": "0.13 eV, 11% of their mean size", "signs": "agree"}, "in_rev-vdW-DF2": {"move_off_the_site_Å": 1.57, "height_over_the_clean_face's_outermost_atoms_Å": -0.16, "nearest_neighbours_Å": {"Si": [2.6, 2.69, 2.76, 2.92, 2.98], "Mo": [2.98]}, "bader_charge_e": 1.46, "largest_move_of_a_film_atom_Å": 0.46, "it_and_its_neighbours_Å": "Mg 0.00 0.00 -0.16; Si 0.38 -2.57 -0.34; Si 1.86 1.90 0.24; Si -1.31 2.42 -0.42; Si -1.41 -1.55 -2.20; Mo -2.75 0.44 -1.22; Si 2.88 -0.16 -0.91"}}, {"site_under_the_outermost_atoms_Å": 2.4, "the_guest_lies": "in the site", "formation_energy_eV": {"rev-vdW-DF2": 2.32, "RPBE": 2.43, "BEEF-vdW": 2.51, "r²SCAN+rVV10": 2.56, "range": "0.24 eV, 10% of their mean size", "signs": "agree"}, "energy_over_that_at_4.6_Å_eV": {"rev-vdW-DF2": -0.24, "RPBE": -0.21, "BEEF-vdW": -0.23, "r²SCAN+rVV10": -0.26, "range": "0.05 eV, 21% of their mean size", "signs": "agree"}, "in_rev-vdW-DF2": {"move_off_the_site_Å": 0.12, "height_over_the_clean_face's_outermost_atoms_Å": -2.27, "nearest_neighbours_Å": {"Si": [2.62, 2.63, 2.64, 2.65, 2.65, 2.71, 2.72, 2.73, 2.92, 3.01], "Mo": [3.1, 3.11, 3.15, 3.16]}, "bader_charge_e": 1.53, "largest_move_of_a_film_atom_Å": 0.35, "it_and_its_neighbours_Å": "Mg 0.00 0.00 -2.27; Si -1.17 -1.61 -3.98; Si 1.23 0.27 0.03; Si 2.54 0.72 -2.19; Si -1.27 -0.28 0.03; Si -2.56 0.44 -2.81; Si 1.34 -2.06 -3.41; Si 1.37 0.33 -4.60; Si 0.01 2.48 -3.42; Si 0.04 -2.55 -0.85; Si -1.32 2.17 -0.67; Mo 1.12 2.68 -1.21; Mo -1.12 0.84 -5.05; Mo 2.42 -1.70 -1.20; Mo -2.42 -1.95 -1.71"}}, {"site_under_the_outermost_atoms_Å": 4.6, "the_guest_lies": "in the site", "formation_energy_eV": {"rev-vdW-DF2": 2.56, "RPBE": 2.65, "BEEF-vdW": 2.74, "r²SCAN+rVV10": 2.82, "range": "0.26 eV, 10% of their mean size", "signs": "agree"}, "in_rev-vdW-DF2": {"move_off_the_site_Å": 0.06, "height_over_the_clean_face's_outermost_atoms_Å": -4.5, "nearest_neighbours_Å": {"Si": [2.6, 2.62, 2.65, 2.66, 2.7, 2.72, 2.78, 2.78, 2.8, 2.82], "Mo": [3.12, 3.12, 3.14, 3.17]}, "bader_charge_e": 1.54, "largest_move_of_a_film_atom_Å": 0.14, "it_and_its_neighbours_Å": "Mg 0.00 0.00 -4.50; Si 1.83 1.76 -3.96; Si -2.52 -0.73 -4.56; Si -1.11 -0.31 -6.89; Si 1.86 -0.62 -2.70; Si -0.06 -2.43 -3.31; Si 0.05 2.43 -5.73; Si 1.38 0.48 -6.87; Si 1.41 -2.07 -5.73; Si -1.38 2.12 -3.31; Si -1.36 -0.40 -2.07; Mo 0.50 1.34 -1.73; Mo -1.08 -2.69 -5.66; Mo -2.43 1.65 -5.63; Mo 3.10 -0.26 -5.10"}}], "doubts": ["Some of these results are doubtful; see the notes after them."], "notes_on_the_results": {"doubts": ["The state at 2.4 Å isn't the lowest that was found. A structure with one of the film's atoms moved by over 1.5 Å lies 0.98 eV lower, in rev-vdW-DF2 on the structures' mesh, and such structures weren't sought for themselves."]}, "run_times": ["rev-vdW-DF2 single points on a crystal at several volumes in VASP, 3 runs (1 to 9 atoms): 353 to 502 s each on 16 vCPUs (AMD EPYC, Intel Xeon).", "RPBE single points on a crystal at several volumes in VASP, 3 runs (1 to 9 atoms): 25 to 166 s each on 16 vCPUs (AMD EPYC, Intel Xeon).", "BEEF-vdW single points on a crystal at several volumes in VASP, 3 runs (1 to 9 atoms): 420 to 733 s each on 16 vCPUs (AMD EPYC).", "r²SCAN+rVV10 single points on a crystal at several volumes in VASP, 3 runs (1 to 9 atoms): 94 to 584 s each on 16 vCPUs (AMD EPYC).", "a search with the learned potential PET-MAD, 5 runs (58 atoms): 49 to 86 s each on 16 vCPUs (AMD EPYC).", "rev-vdW-DF2 relaxation of a slab in VASP, with the learned potential PET-MAD choosing the steps, 9 runs (58 atoms): 481 to 1,724 s each on 16 vCPUs (AMD EPYC, Intel Xeon).", "rev-vdW-DF2 single point on a slab in VASP, with Bader's charges by critic2, 6 runs (58 atoms): 285 to 489 s each on 16 vCPUs (AMD EPYC, Intel Xeon).", "RPBE, BEEF-vdW and r²SCAN+rVV10 single points on a slab in VASP, 5 runs (58 atoms): 1,403 to 2,825 s each on 16 vCPUs (AMD EPYC, Intel Xeon).", "rev-vdW-DF2 test for spin in VASP, 5 runs (58 atoms): 821 to 3,747 s each on 16 vCPUs (AMD EPYC, Intel Xeon)."]}